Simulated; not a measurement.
{"material": "amorphous Hf₀.₈Be₀.₂O₁.₈ on Si", "family": "amorphous insulators on silicon, germanium and other cubic channels", "design": {"channel": "Si", "host": "Hf", "guest": "Be", "share": 0.2, "nitrogen": 0}, "what": "one cell of amorphous Hf₀.₈Be₀.₂O₁.₈", "formula": "Be7Hf28O63", "method": "Quenched from the melt with the learned potential PET-MAD, which also gave the vibrations, and relaxed with its cell in r²SCAN (our DFT code). The gap with vibrations is from one snapshot, so its difference from the gap at rest is noisy. A gap is at Γ. It passes over one filled level for every 20 anions, and up to as many empty ones that are spread over fewer than ten atoms. The optical permittivity is from r²SCAN in VASP.", "check_against_measurements": {"summary": "This method failed its check, against internal photoemission from one group on 12 channels and photoemission from seven groups on silicon. Between channels, a change in the insulator's conduction edge over the channel's valence edge was 0.68 eV off (root mean square), where 0.5 was allowed and predicting no change gives 0.70. A change of insulator was 0.69 eV off for electrons, against 0.64, and 0.87 for holes, against 0.92. Without silica, both were about twice as far off as predicting no change. Against internal photoemission, the conduction edges of insulators other than silica lay 0.5 eV too low on silicon, on average, and 0.5 eV too high on germanium. Barriers for holes were 0.7 eV too high on average, and Al₂O₃'s and HfO₂'s on silicon 0.9 to 2.3 eV too high. Nine of the alloy channels weren't compared, SiGe among them. The channel's gap, which the barrier for electrons subtracts, is unchecked, as are the density, the permittivity and the bonds.", "properties": {}}, "caveats": ["By our own rule, a cell is partly crystallised if its cations' strongest Bragg peak is over half a perfect crystal's. Glassy ones have 0.15 to 0.4 of it, and some lie between.", "The hybrid's gaps of these glasses can miss those of real films by about 2 eV either way. Silica's is 9.9 eV against a measured 8.9 (Afanas'ev and Stesmans, 2000)."], "quench_ps": 14.1, "partly_crystallised": false, "density_g_cm3": 8.467, "optical_permittivity_zz": 4.108, "gap_ev": {"r2scan": 4.428, "hse06": 5.539, "dielectric_dependent_pbe0": 6.237, "dielectric_dependent_pbe0_with_vibrations": 6.069}, "cations": {"Be": {"anions_around": 3.857, "median_bond_angstrom": 1.63}, "Hf": {"anions_around": 6.464, "median_bond_angstrom": 2.106}}, "largest_force_left_ev_angstrom": 0.032, "structure_from_learned_potential": {"lattice_angstrom": [[10.646, 0.0, 0.0], [0.0, 10.646, 0.0], [0.0, 0.0, 10.646]], "sites_fractional": [["O", 0.2527, 0.1333, 0.6817], ["O", 0.2823, 0.4759, 0.5517], ["O", 0.8298, 0.7804, 0.2947], ["O", 0.5452, 0.7977, 0.7238], ["Be", 0.5157, 0.2073, 0.1894], ["Hf", 0.7832, 0.6861, 0.4625], ["O", 0.6552, 0.6598, 0.9072], ["Hf", 0.3275, 0.1404, 0.0291], ["Hf", 0.885, 0.9646, 0.3496], ["O", 0.4977, 0.034, 0.6625], ["O", 0.9494, 0.8758, 0.091], ["Hf", 0.8676, 0.0086, 0.6484], ["O", 0.4624, 0.4565, 0.3778], ["O", 0.0344, 0.6266, 0.2267], ["O", 0.0753, 0.7028, 0.7988], ["Be", 0.1363, 0.3217, 0.8604], ["O", 0.5043, 0.5159, 0.6468], ["O", 0.8102, 0.6566, 0.6643], ["Hf", 0.6003, 0.9474, 0.2019], ["Hf", 0.1818, 0.79, 0.6552], ["O", 0.7104, 0.5751, 0.3264], ["O", 0.035, 0.2236, 0.843], ["Hf", 0.6164, 0.3014, 0.687], ["O", 0.1084, 0.6441, 0.5623], ["Hf", 0.1777, 0.2784, 0.5823], ["Hf", 0.6101, 0.3712, 0.9898], ["Hf", 0.8292, 0.9644, 0.9615], ["O", 0.2234, 0.4199, 0.2387], ["Be", 0.7358, 0.6705, 0.2144], ["O", 0.6471, 0.9338, 0.0055], ["O", 0.4337, 0.2954, 0.0886], ["O", 0.3083, 0.6468, 0.775], ["O", 0.9192, 0.3939, 0.6626], ["Be", 0.2642, 0.7017, 0.2085], ["Hf", 0.3068, 0.4486, 0.0745], ["Hf", 0.1326, 0.2588, 0.2784], ["Hf", 0.5324, 0.6637, 0.0419], ["O", 0.6839, 0.3534, 0.5144], ["Hf", 0.1258, 0.0456, 0.7941], ["O", 0.9536, 0.9787, 0.8223], ["O", 0.8083, 0.3811, 0.0194], ["Hf", 0.9697, 0.5124, 0.0596], ["Hf", 0.5409, 0.9403, 0.8461], ["Hf", 0.6391, 0.3965, 0.3127], ["Hf", 0.1103, 0.964, 0.1611], ["O", 0.1578, 0.5548, 0.0016], ["O", 0.2303, 0.1178, 0.1993], ["O", 0.0559, 0.3586, 0.4316], ["O", 0.5835, 0.4988, 0.1357], ["O", 0.6914, 0.4391, 0.7925], ["O", 0.4728, 0.0683, 0.1415], ["O", 0.0076, 0.3456, 0.1481], ["O", 0.6535, 0.2619, 0.1499], ["O", 0.9224, 0.563, 0.4696], ["O", 0.2679, 0.652, 0.3469], ["Hf", 0.8718, 0.2871, 0.5086], ["Be", 0.4019, 0.315, 0.3828], ["O", 0.2336, 0.8855, 0.8142], ["O", 0.3465, 0.7917, 0.5441], ["Hf", 0.0982, 0.5537, 0.3876], ["O", 0.6301, 0.2294, 0.8692], ["O", 0.4477, 0.4816, 0.922], ["O", 0.8386, 0.6416, 0.1046], ["O", 0.275, 0.2501, 0.4217], ["O", 0.9583, 0.4815, 0.871], ["O", 0.6104, 0.7566, 0.1816], ["O", 0.3526, 0.6315, 0.1102], ["O", 0.8181, 0.3206, 0.3217], ["O", 0.2363, 0.3048, 0.9633], ["O", 0.7886, 0.1968, 0.6855], ["O", 0.8496, 0.1442, 0.9819], ["O", 0.5641, 0.9349, 0.3831], ["O", 0.4289, 0.8047, 0.9528], ["O", 0.0239, 0.1749, 0.5927], ["O", 0.4296, 0.2844, 0.704], ["O", 0.8262, 0.8711, 0.5197], ["Hf", 0.3511, 0.4672, 0.7482], ["Hf", 0.8654, 0.3076, 0.8386], ["O", 0.5121, 0.2431, 0.3294], ["O", 0.1742, 0.395, 0.7412], ["O", 0.0657, 0.9319, 0.6299], ["O", 0.8362, 0.1, 0.4719], ["Hf", 0.2424, 0.7312, 0.9338], ["O", 0.9871, 0.1221, 0.2462], ["Hf", 0.6369, 0.629, 0.7287], ["Hf", 0.5092, 0.8803, 0.5505], ["Hf", 0.4035, 0.5966, 0.4797], ["Be", 0.3966, 0.1339, 0.7251], ["O", 0.4082, 0.0802, 0.8723], ["O", 0.7306, 0.9581, 0.7816], ["O", 0.212, 0.8112, 0.1227], ["O", 0.7657, 0.0347, 0.2105], ["Be", 0.9285, 0.7379, 0.1809], ["O", 0.1641, 0.0444, 0.9836], ["O", 0.0588, 0.9056, 0.3302], ["Hf", 0.8455, 0.2272, 0.1553], ["Hf", 0.978, 0.5721, 0.6935], ["O", 0.5921, 0.6979, 0.5151]]}, "structure_after_r2scan": {"lattice_angstrom": [[10.724, 0.155, -0.19], [0.155, 10.435, 0.387], [-0.19, 0.387, 10.657]], "sites_fractional": [["O", 0.2591, 0.128, 0.6794], ["O", 0.2716, 0.4834, 0.5343], ["O", 0.8312, 0.777, 0.2998], ["O", 0.5459, 0.8037, 0.7262], ["Be", 0.5174, 0.2064, 0.1761], ["Hf", 0.7754, 0.6787, 0.4691], ["O", 0.6498, 0.622, 0.9135], ["Hf", 0.3245, 0.1412, 0.0218], ["Hf", 0.9013, 0.9578, 0.3641], ["O", 0.5148, 0.0598, 0.6649], ["O", 0.9541, 0.8691, 0.0936], ["Hf", 0.8599, 0.9897, 0.6545], ["O", 0.4656, 0.4623, 0.382], ["O", 0.0324, 0.6209, 0.2281], ["O", 0.059, 0.7076, 0.7883], ["Be", 0.1066, 0.3555, 0.8564], ["O", 0.4773, 0.5406, 0.6496], ["O", 0.8006, 0.6423, 0.6684], ["Hf", 0.6118, 0.9466, 0.2096], ["Hf", 0.1752, 0.8004, 0.6525], ["O", 0.7087, 0.5678, 0.3358], ["O", 0.0337, 0.2298, 0.8451], ["Hf", 0.6103, 0.2638, 0.6854], ["O", 0.1034, 0.6619, 0.5586], ["Hf", 0.1964, 0.2899, 0.5767], ["Hf", 0.6103, 0.375, 0.9788], ["Hf", 0.8339, 0.9621, 0.9637], ["O", 0.2711, 0.3845, 0.233], ["Be", 0.7398, 0.6697, 0.2246], ["O", 0.6554, 0.9249, 0.0137], ["O", 0.441, 0.2896, 0.0621], ["O", 0.2908, 0.6555, 0.7763], ["O", 0.8956, 0.3949, 0.6715], ["Be", 0.2712, 0.6991, 0.1985], ["Hf", 0.3133, 0.4484, 0.0614], ["Hf", 0.1422, 0.2505, 0.2831], ["Hf", 0.5398, 0.6658, 0.049], ["O", 0.6775, 0.3337, 0.5177], ["Hf", 0.1137, 0.065, 0.7824], ["O", 0.955, 0.9775, 0.8264], ["O", 0.8076, 0.3842, 0.0159], ["Hf", 0.9703, 0.5182, 0.0623], ["Hf", 0.5479, 0.9417, 0.8517], ["Hf", 0.6334, 0.3873, 0.3147], ["Hf", 0.1117, 0.965, 0.1591], ["O", 0.1544, 0.5683, 0.0138], ["O", 0.2331, 0.113, 0.1933], ["O", 0.0673, 0.3663, 0.4233], ["O", 0.5768, 0.4869, 0.1351], ["O", 0.6716, 0.4217, 0.7786], ["O", 0.4763, 0.0624, 0.1389], ["O", 0.0153, 0.3496, 0.154], ["O", 0.6574, 0.253, 0.1478], ["O", 0.9253, 0.5587, 0.4831], ["O", 0.2669, 0.6568, 0.3379], ["Hf", 0.8768, 0.2886, 0.5189], ["Be", 0.3825, 0.3298, 0.3472], ["O", 0.2211, 0.8937, 0.8106], ["O", 0.34, 0.8104, 0.5424], ["Hf", 0.1009, 0.5642, 0.4012], ["O", 0.6421, 0.2144, 0.878], ["O", 0.4419, 0.4875, 0.9138], ["O", 0.8315, 0.6442, 0.1106], ["O", 0.2821, 0.2384, 0.4246], ["O", 0.9817, 0.4614, 0.8785], ["O", 0.6069, 0.7531, 0.1935], ["O", 0.3598, 0.6305, 0.105], ["O", 0.8192, 0.3187, 0.3255], ["O", 0.2336, 0.3239, 0.9429], ["O", 0.7952, 0.1795, 0.6928], ["O", 0.8643, 0.1392, 0.9965], ["O", 0.5646, 0.9426, 0.3866], ["O", 0.4334, 0.8059, 0.9457], ["O", 0.0397, 0.1968, 0.606], ["O", 0.4194, 0.2932, 0.7043], ["O", 0.8227, 0.8606, 0.522], ["Hf", 0.3377, 0.4734, 0.7501], ["Hf", 0.8588, 0.3001, 0.8436], ["O", 0.4979, 0.2513, 0.3081], ["O", 0.1533, 0.4195, 0.723], ["O", 0.0504, 0.9452, 0.6217], ["O", 0.8574, 0.0976, 0.4816], ["Hf", 0.2439, 0.7417, 0.9342], ["O", 0.9976, 0.1172, 0.2566], ["Hf", 0.6289, 0.6205, 0.7301], ["Hf", 0.502, 0.8915, 0.5524], ["Hf", 0.4063, 0.6043, 0.4711], ["Be", 0.3946, 0.1382, 0.7293], ["O", 0.4117, 0.079, 0.8739], ["O", 0.7328, 0.9398, 0.7908], ["O", 0.2185, 0.817, 0.1161], ["O", 0.7758, 0.0338, 0.2264], ["Be", 0.9273, 0.7353, 0.1856], ["O", 0.1651, 0.0496, 0.977], ["O", 0.0677, 0.886, 0.3283], ["Hf", 0.847, 0.2278, 0.1637], ["Hf", 0.9848, 0.5667, 0.6913], ["O", 0.5844, 0.7064, 0.5145]]}, "run_times": ["r²SCAN and HSE06 on the channel's crystal in our DFT code (8 atoms): 26 s on 16 vCPUs (Intel Xeon).", "melt, quench and vibrations of the glass with PET-MAD, 6 runs (98 atoms): 2,570 to 3,251 s each on 4 vCPUs (AMD EPYC).", "r²SCAN relaxation of the glass in our DFT code, 6 runs (98 atoms): 114 to 414 s each on 16 vCPUs (AMD EPYC, Intel Xeon).", "levels of the glass in our DFT code, once with HSE06 and twice with dielectric-dependent PBE0, 6 runs (98 atoms): 385 to 1,327 s each on 16 vCPUs (AMD EPYC, Intel Xeon).", "melt and quench of the insulator on the channel with PET-MAD, 10 runs (216 atoms): 940 to 1,894 s each on 16 vCPUs (AMD EPYC).", "r²SCAN relaxation of the stack in our DFT code, 10 runs (216 atoms): 102 to 387 s each on 16 vCPUs (AMD EPYC, Intel Xeon)."]}